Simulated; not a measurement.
{"formula": "PdAg6Au5", "space_group": "Immm", "property": "electric field gradients and quadrupole couplings", "method": {"name": "r²SCAN", "program": "our DFT code", "known_error": "These runs use's own PAW data, which differ from the ground state's."}, "notes": ["The gradients are for atoms at rest. Vzz is the tensor's principal value of largest size. A coupling is the size of eQVzz/h, for the isotope's tabulated quadrupole moment Q (Stone, IAEA, INDC(NDS)-0833, 2021). A site's number counts its element's sites in the structure's order.", "Spin–orbit coupling is left out, which can move the gradients at and beside Au. In our tests it moved some heavy elements' by next to nothing, and Bi's in Bi₂Se₃ by over half."], "caution": "Some of these results are doubtful; see the notes after them.", "values": {"sites": {"Pd": {"Vzz_1e21_V_per_m2": 2.02, "asymmetry": 0.01, "isotope": "105Pd", "quadrupole_coupling_size_MHz": 32.2, "highest_NQR_line_MHz": 9.65}, "Ag1": {"Vzz_1e21_V_per_m2": -2.72, "asymmetry": 0.21}, "Ag2": {"Vzz_1e21_V_per_m2": -2.65, "asymmetry": 0.12}, "Au1": {"Vzz_1e21_V_per_m2": 6.45, "asymmetry": 0.12, "Vzz_axis": "along b", "isotope": "197Au", "quadrupole_coupling_size_MHz": 85.4, "highest_NQR_line_MHz": 42.8}, "Au2": {"Vzz_1e21_V_per_m2": 7.21, "asymmetry": 0.12, "Vzz_axis": "along b", "isotope": "197Au", "quadrupole_coupling_size_MHz": 95.4, "highest_NQR_line_MHz": 47.8}, "Au3": {"Vzz_1e21_V_per_m2": 7.55, "asymmetry": 0.04, "Vzz_axis": "along b", "isotope": "197Au", "quadrupole_coupling_size_MHz": 99.8, "highest_NQR_line_MHz": 49.9}}}, "structure": {"cell": {"a": 4.061, "b": 8.308, "c": 12.166}, "sites": [["Pd", "2a", 0, 0, 0], ["Ag", "4h", 0, 0.2533, 0.5], ["Ag", "8l", 0, 0.2481, 0.1657], ["Au", "2d", 0.5, 0, 0.5], ["Au", "4i", 0, 0, 0.3333], ["Au", "4j", 0.5, 0, 0.1647]], "relaxed_in": "r²SCAN", "starting_structure": "a calculated one from the Alexandria database"}, "ground_state": {"method": "r²SCAN", "program": "our DFT code", "energy_above_hull_meV_per_atom": 0, "magnetic_order": "none"}, "notes_on_the_results": {"notes": ["At Au1, a coarser mesh of k-points changes the gradient by 10%.", "By Löwdin's projections in our DFT code, Au1's d orbitals hold 9.79 electrons, and dxy + dx²−y² − (dxz + dyz)/2 − dz² is −0.01, with z along the axis of Vzz; Au2's d orbitals hold 9.79 electrons, and dxy + dx²−y² − (dxz + dyz)/2 − dz² is −0.02, with z along the axis of Vzz; Au3's d orbitals hold 9.78 electrons, and dxy + dx²−y² − (dxz + dyz)/2 − dz² is −0.01, with z along the axis of Vzz. These counts move charge from anions to cations, so they compare only between sites with like neighbours, and to about 0.03 electron. A positive imbalance makes Vzz more positive, but uneven p orbitals, which aren't counted, often outweigh it.", "The gradient at Pd is what is left of large parts that cancel. In our repeats of gradients over 0.3 × 10²¹ V/m² that passed our other checks, our DFT code's and VASP's sizes differed by over a quarter at 3 of 36 sites of Pd.", "The gradient at Au1, Au2 and Au3 is less sure than the known error says. Those of linear gold(I) were 11 to 38% too small, and those of square-planar gold(III) up to 1.9 mm/s off, most of all where the measured one is near zero.", "At Pd, Ag1 and Ag2, a coarser mesh of k-points may change the gradient by up to a quarter, or by 0.04 × 10²¹ V/m² where it is small."]}, "run_times": {"this_property": ["Our DFT code, r²SCAN single point with electric field gradients (12 atoms, 1,080 k-points): 96 s on 4 vCPUs (Intel Xeon).", "Our DFT code, r²SCAN single point with electric field gradients on a coarser k-mesh as a check (12 atoms, 432 k-points): 49 s on 4 vCPUs (Intel Xeon).", "Our DFT code, r²SCAN single point (12 atoms, 432 k-points): 59 s on 4 vCPUs (AMD EPYC).", "Together these used 14 vCPU-minutes."]}}